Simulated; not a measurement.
{"formula": "ZnGaAl6", "space_group": "P4/mmm", "property": "relaxed structure and formation energy", "method": {"name": "r²SCAN", "program": "dft", "known_error": "On alloys and other crystals with few anions or none in our tests, it missed measured formation enthalpies by 0.05 eV per atom and volumes by 1.5% on average. Its competing phases and elements may have used any of our builds. Put on one zero, their energies agreed within 0.13 meV per atom in nine of ten, but about one magnetic run in fifty ended in another state."}, "notes": ["A learned potential took the relaxation's first steps, and DFT finished it. No distortion of lower symmetry was looked for, except any that an order of spins or orbitals brings, so the crystal may be unstable against one.", "The hull is built from a list of measured and predicted phases of these elements, in the same method. Most of those were relaxed by a learned potential and then loosely by DFT, which in a few left the potential's cell as it was.", "The states at the Fermi level are averaged over about 0.1 eV.", "A label such as Al1 counts that element's sites, in the structure's order.", "The formation energy is relative to hcp Zn, α-Ga and fcc Al.", "Our list of phases has no other structure of this formula, so none was compared."], "values": {"formation_energy_eV_per_atom": 0.047, "energy_above_hull_meV_per_atom": 47, "cohesive_energy_eV_per_atom": 3.19, "band_gap_eV": 0.0, "states_at_fermi_level_per_eV_per_atom": 0.32, "unenhanced_sommerfeld_coefficient_mJ_per_K2_per_mol_of_atoms": 0.74, "density_g_per_cm3": 3.89, "volume_Å3_per_atom": 15.86, "magnetic_order": "none", "dimensions_of_bonding": 3, "is_polar": false, "nearest_neighbours_Å": {"Al–Al": 2.8, "Zn–Al": 2.8, "Ga–Al": 2.82}, "neighbours": {"Zn": "12 Al (8 at 2.80 and 4 at 2.82 Å) [cuboctahedron]", "Ga": "12 Al (4 at 2.82 and 8 at 2.84 Å) [cuboctahedron]", "Al1": "8 Al at 2.80 Å and 4 Zn at 2.82 Å [cuboctahedron]", "Al2": "4 Ga at 2.82 Å and 8 Al at 2.84 Å [cuboctahedron]", "Al3": "2 Zn at 2.80 Å, 8 Al (2 at 2.80, 4 at 2.82 and 2 at 2.84 Å) and 2 Ga at 2.84 Å [cuboctahedron]"}, "shortest_distances_of_other_pairs_Å": {"Zn–Zn": 3.99, "Ga–Ga": 3.99, "Zn–Ga": 3.99}, "lowest_mixture_of_other_formulas": [{"formula": "Al", "share_of_atoms": 0.75}, {"formula": "Ga", "share_of_atoms": 0.125}, {"formula": "Zn", "share_of_atoms": 0.125}], "energy_above_that_mixture_meV_per_atom": 47}, "structure": {"cell": {"a": 3.987, "c": 7.981}, "sites": [["Zn", "1a", 0, 0, 0], ["Ga", "1b", 0, 0, 0.5], ["Al", "1c", 0.5, 0.5, 0], ["Al", "1d", 0.5, 0.5, 0.5], ["Al", "4i", 0, 0.5, 0.2459]], "relaxed_in": "r²SCAN", "before_relaxation": {"source": "a calculated one from the Alexandria database", "space_group": "P4/mmm", "cell": {"a": 4.016, "c": 8.185}, "sites": [["Zn", "1a", 0, 0, 0], ["Ga", "1b", 0, 0, 0.5], ["Al", "1c", 0.5, 0.5, 0], ["Al", "1d", 0.5, 0.5, 0.5], ["Al", "4i", 0, 0.5, 0.2484]]}}, "notes_on_the_results": {"notes": ["No moments survive from a start with parallel spins."]}, "run_times": {"relaxation_and_ground_state": ["The learned potential PET-MAD, first guess at the structure, which DFT may not use (8 atoms): 13 s on 4 vCPUs (AMD EPYC).", "r²SCAN single point, 4 runs (8 atoms): from 4 s (294 k-points, light settings) to 8 s (294 k-points, spin-polarised, light settings) on 4 vCPUs (AMD EPYC), summing to 28 s.", "r²SCAN relaxation (8 atoms, 294 k-points, 6 steps): 16 s on 4 vCPUs (Intel Xeon).", "r²SCAN relaxation (8 atoms, 648 k-points, 7 steps): 12 s on 16 vCPUs (AMD EPYC).", "r²SCAN single point with band energies (8 atoms, 384 k-points, bands at 178 k-points): 14 s on 4 vCPUs (Intel Xeon).", "Together these used 7.9 vCPU-minutes."]}}